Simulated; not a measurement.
{"formula": "ZrV2Mn3", "space_group": "P4/mmm", "property": "relaxed structure and formation energy", "method": {"name": "r²SCAN", "program": "dft", "known_error": "On magnetic metals in our tests, it missed measured formation enthalpies by 0.08 eV per atom and volumes by 2% on average. Its competing phases and elements may have used any of our builds. Put on one zero, their energies agreed within 0.13 meV per atom in nine of ten, but about one magnetic run in fifty ended in another state."}, "notes": ["A learned potential took the relaxation's first steps, and DFT finished it. No distortion of lower symmetry was looked for, except any that an order of spins or orbitals brings, so the crystal may be unstable against one.", "The hull is built from a list of measured and predicted phases of these elements, in the same method. Most of those were relaxed by a learned potential and then loosely by DFT, which in a few left the potential's cell as it was.", "In our tests the cohesive energies of 22 transition metals missed by 0.4 eV per atom on average, and a compound carries its elements' errors in proportion.", "The states at the Fermi level are averaged over about 0.1 eV.", "A label such as Mn1 counts that element's sites, in the structure's order.", "The formation energy is relative to ω-Zr (lower in r²SCAN than its usual form), bcc V and antiferromagnetic δ-Mn (lower in r²SCAN than its usual form).", "Our list of phases has no other structure of this formula, so none was compared.", "r²SCAN can give a metal moments that are too large, or that the real one lacks, and can choose the wrong order.", "r²SCAN's large moments on V or Mn made several metals' volumes over 5% too large in our tests."], "structure": {"cell": {"a": 3.048, "c": 9.905}, "sites": [["Zr", "1a", 0, 0, 0], ["V", "2g", 0, 0, 0.3465], ["Mn", "1d", 0.5, 0.5, 0.5], ["Mn", "2h", 0.5, 0.5, 0.2069]], "relaxed_in": "r²SCAN", "before_relaxation": {"source": "a guess, made by putting other elements into a known structure and scaling its cell", "space_group": "P4/mmm", "cell": {"a": 2.978, "c": 8.98}, "sites": [["Zr", "1a", 0, 0, 0], ["V", "2g", 0, 0, 0.335], ["Mn", "1d", 0.5, 0.5, 0.5], ["Mn", "2h", 0.5, 0.5, 0.1767]]}}, "values": {"formation_energy_eV_per_atom": -0.167, "energy_above_hull_meV_per_atom": 27, "cohesive_energy_eV_per_atom": 4.29, "band_gap_eV": 0.0, "states_at_fermi_level_per_eV_per_atom": 0.58, "unenhanced_sommerfeld_coefficient_mJ_per_K2_per_mol_of_atoms": 1.36, "density_g_per_cm3": 6.46, "volume_Å3_per_atom": 15.33, "magnetic_order": "ferrimagnetic", "kind_of_order_is_decided_in_this_method": true, "net_moment_μB_per_formula_unit": 3.49, "dimensions_of_bonding": 3, "is_polar": false, "nearest_neighbours_Å": {"V–Mn": 2.56, "Zr–Mn": 2.97}, "neighbours": {"Zr": "8 Mn at 2.97 Å, 4 Zr at 3.05 Å and 2 V at 3.43 Å", "V": "8 Mn (4 at 2.56 and 4 at 2.64 Å), 5 V (1 at 3.04 and 4 at 3.05 Å) and 1 Zr at 3.43 Å", "Mn1": "8 V at 2.64 Å and 6 Mn (2 at 2.90 and 4 at 3.05 Å)", "Mn2": "4 V at 2.56 Å, 5 Mn (1 at 2.90 and 4 at 3.05 Å) and 4 Zr at 2.97 Å"}, "lowest_mixture_of_other_formulas": [{"formula": "VMn", "space_group": "Pm-3m", "share_of_atoms": 0.5, "formation_energy_eV_per_atom": -0.224, "structure_is_from": "the Materials Project"}, {"formula": "ZrMn2", "space_group": "P6_3/mmc", "share_of_atoms": 0.25, "formation_energy_eV_per_atom": -0.171, "structure_is_from": "the Materials Project"}, {"formula": "ZrVMn", "space_group": "Imma", "share_of_atoms": 0.25, "formation_energy_eV_per_atom": -0.156, "structure_is_from": "OQMD"}], "energy_above_that_mixture_meV_per_atom": 27}, "run_times": {"relaxation_and_ground_state": ["The learned potential PET-OMat, first guess at the structure, which DFT may not use (6 atoms): 9 s on 4 vCPUs (AMD EPYC).", "r²SCAN single point, 4 runs (spin-polarised): from 20 s (6 atoms, 128 k-points) to 6.0 min (12 atoms, 256 k-points, light settings) on 4 vCPUs (AMD EPYC), summing to 7.6 min.", "r²SCAN relaxation, 4 runs (spin-polarised): from 10 s (6 atoms, 392 k-points, 4 steps) to 33 s (12 atoms, 192 k-points, 10 steps) on 16 vCPUs (AMD EPYC), summing to 76 s.", "r²SCAN single point, 23 runs (spin-polarised): from 12 s (6 atoms, 486 k-points, light settings) to 69 s (12 atoms, 242 k-points, light settings) on 4 vCPUs (AMD EPYC), summing to 8.9 min.", "r²SCAN single point, 12 runs (12 atoms, spin-polarised): from 11 s to 34 s (both of those: 256 k-points, light settings) on 16 vCPUs (AMD EPYC), summing to 4.1 min.", "r²SCAN single point with band energies (6 atoms, 972 k-points, bands at 234 k-points, spin-polarised): 13 s on 16 vCPUs (AMD EPYC).", "Together these used 2.6 vCPU-hours."]}}